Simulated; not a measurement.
{"formula": "GaAl3N4", "space_group": "Pmn2_1", "property": "point defect", "of": {"defect": "N on Ga's site"}, "method": {"name": "r²SCAN supercell at one k-point, searched from several starting structures in PBEsol, corrected for its size, and set against HSE06's band edges", "program": "VASP 6.6.1, with our DFT code for the band edges and the permittivity, and pydefect 0.10.1 for the correction", "known_error": "This sort of defect wasn't checked systematically, but donors' levels deeper than 0.1 eV were 0.4 eV from measured ones on average, and anion vacancies' 0.6 eV; formation energies were 0.5 eV off for Schottky and Frenkel pairs, nearly all in halides, and a like calculation of neutral oxygen vacancies was 0.8 eV off."}, "notes": ["Charges from +2 to −4 were calculated, in a supercell of 64 atoms whose images lie 9.7 Å apart. There, at one mean-value k-point, away from Γ, VASP relaxed 22 defect structures with PBEsol, and then, with r²SCAN, the best at each charge that the defect held. A relaxation stops, often at its first step in the second functional, once it is predicted to gain under 4 meV more in the first or 8 meV in the second, and that gain is counted. One that runs out of steps may have up to 50 meV left. The size correction (after Kumagai and Oba) uses a static permittivity of 8.1 to 9.4 by axis.", "N₂ is taken as no richer than at 1000 K and 1 bar, and all else is at 0 K.", "The remaining notes are on the crystal's structure and ground state.", "The gap in r²SCAN is typically 20 to 30% too narrow, by our tests."], "caution": "Some of these results are doubtful; see the notes after them.", "structure": {"cell": {"a": 6.248, "b": 5.41, "c": 5.039}, "sites": [["Ga", "2a", 0, 0.1661, 0], ["Al", "2a", 0, 0.8314, 0.4996], ["Al", "4b", 0.2499, 0.3339, 0.4995], ["N", "2a", 0, 0.1651, 0.3899], ["N", "2a", 0, 0.8248, 0.876], ["N", "4b", 0.2444, 0.6631, 0.3758]], "relaxed_in": "r²SCAN", "starting_structure": "a calculated one from the Alexandria database"}, "values": {"host_band_gap_eV": 4.96, "stable_charges": null, "transition_levels": [{"charges": "+2/+1", "above_valence_band_eV": 1.02, "below_conduction_band_eV": 3.94}, {"charges": "+1/0", "above_valence_band_eV": 2.3, "below_conduction_band_eV": 2.67}, {"charges": "0/-1", "above_valence_band_eV": 2.45, "below_conduction_band_eV": 2.51}, {"charges": "-1/-2", "above_valence_band_eV": null, "below_conduction_band_eV": null}, {"charges": "-2/-3", "above_valence_band_eV": null, "below_conduction_band_eV": null}], "formation_energy_with_fermi_level_at_valence_band_top_eV": {"+2": 6.14, "+1": 7.16, "0": 9.46, "-1": 11.91, "-2": null, "-3": 19.31, "-4": 24.32}, "formation_energy_with_fermi_level_in_mid_gap_eV": 9.43, "growth_for_these_energies": {"favours_the_defect": "most", "chemical_potentials_from_elements_at_0_K_eV": {"N": -1.03, "Ga": -0.28}, "in_equilibrium_with": ["N₂ gas at 1000 K and 1 bar", "solid AlN from the Materials Project"]}, "opposite_growth": {"chemical_potentials_from_elements_at_0_K_eV": {"N": -1.31, "Ga": 0.0}, "in_equilibrium_with": ["elemental Ga", "solid AlN from the Materials Project"], "adds_to_formation_energy_eV": 0.55}, "unpaired_electrons": {"+2": 0, "+1": 1, "0": 0, "-1": 1, "-2": 0, "-3": 1}, "capture_of_a_carrier": {"charge_before": 0, "captures": "electron", "zero_phonon_line_eV": 2.51, "relaxation_energy_eV": 2.41, "mean_phonon_energy_meV": 41, "huang_rhys_factor": 59.5, "classical_barrier_to_nonradiative_capture_eV": 0.0, "emission_peak_if_radiative_eV": null, "emission_width_at_300_K_eV": null}}, "ground_state": {"method": "r²SCAN", "program": "our DFT code", "energy_above_hull_meV_per_atom": 2, "magnetic_order": "none"}, "notes_on_the_results": {"notes": ["Aligned by the mean electrostatic potential, HSE06's valence-band top lies 0.64 eV below r²SCAN's, and its conduction-band bottom 0.12 eV above r²SCAN's, whose gap is 4.20 eV with the supercell's settings. Unless it is said below, a deep level stays put while those edges move, so its depth changes by that edge's shift.", "At a charge of +2, it has 4 N at 1.57 Å, where Ga had 4 N at 1.95 Å. At a charge of +1, with one unpaired electron and 78% of the atoms' spin on two N, it has 3 N at 1.50 Å, where Ga had 4 N at 1.95 Å (of which 1 N is now 2.45 Å away), and lies 0.3 Å off the site. At a charge of 0, it has 3 N at 1.58 Å, where Ga had 4 N at 1.95 Å (of which 1 N is now 2.73 Å away). At a charge of −1, with one unpaired electron and 68% of the atoms' spin on one N, it has 2 N at 1.49 Å, where Ga had 4 N at 1.95 Å (of which 2 N are now 2.60 to 3.07 Å away), and lies 1.0 Å off the site. At a charge of −3, with one unpaired electron and 66% of the atoms' spin on one N, it has 1 N at 1.43 Å, where Ga had 4 N at 1.95 Å (of which 3 N are now 2.59 to 3.27 Å away), and lies 1.4 Å off the site.", "These energies put the crystal 2 meV per atom above its competing phases of other formulas, which is within the functional's error, so it is taken as level with them, which narrows the chemical potentials' range or fixes them.", "At a charge of 0 the defect can capture an electron from the conduction-band bottom, which frees 2.51 eV. The atoms then move, by 4.9 amu^½ Å in mass-weighted distance, and give 2.41 eV to phonons, so the emission peaks at 0.11 eV. Of that relaxation, 0.17 eV is the correction for the cell's size, mostly for the ions' polarisation beyond it. The motion and its forces are only those within the cell. By the forces that set off that motion, the phonons' mean energy is 41 meV, and so the Huang–Rhys factor is 59. That makes the band 0.74 eV wide at half its height in the cold, and 0.91 eV at 300 K. The two states' parabolas cross 0.00 eV up, which is the classical barrier to capture without light. Any error in HSE06's gap passes into these energies. Stiff modes rule the phonons' mean energy, so the Huang–Rhys factor is a lower bound. By these energies so much of what the capture frees goes to phonons that it would hardly give light, so its peak and width are only for information. In our tests in GaN, this method's emission peaks were 0.15 to 0.9 eV too low.", "The closed shell at a charge of −2 came out unstable beside a stable open one, from whose structure it wasn't started. So a lower form or spin of it may have been missed, and its energy and levels aren't settled.", "These numbers aren't settled, and are only for information. The charges that came out stable are +2, +1, 0, −1 and −3. With the Fermi level at the valence-band top, the formation energy came out at 15.74 eV at a charge of −2. Counted from the valence-band top, the runs put the level (−1/−3) at 3.70 eV.", "The size correction reaches 4.3 eV, so the energy at a charge of −3 and −4 is less sure. The charge 0 is stable by only 0.08 eV, which is within this method's error, so it may not be stable at all. Its structure at a charge of −2 isn't described here, and may differ by bonds that are broken or made. Only the nearest neighbours are listed, so longer bonds may be left out. HSE06 often makes so wide a gap too narrow, by a few tenths of an eV or, in the widest, by over 2 eV, so levels may lie further from one edge or both than is given, and one just inside the true gap may be missed. The edges' error also passes into the formation energies of charged states, and of those with a shallow or localised carrier."]}, "run_times": {"this_property": ["Our DFT code, r²SCAN single point (16 atoms, 54 k-points): 5 s on 4 vCPUs (AMD EPYC).", "Our DFT code, HSE06 single point (16 atoms, 36 k-points): 19 s on 16 vCPUs (AMD EPYC).", "Our DFT code, r²SCAN single point with band energies (16 atoms, 108 k-points, bands at 4 k-points): 7 s on 4 vCPUs (AMD EPYC).", "Our DFT code, r²SCAN DFPT Γ-point phonons, permittivity and Born charges with their ground state (16 atoms, 54 k-points, further k-points of its own for the field's response): 25 s on 16 vCPUs (AMD EPYC).", "pydefect, finite-size charge corrections, 26 runs: 2 to 3 s each on 4 vCPUs (AMD EPYC), summing to 64 s.", "Its runs, timed or not, include those on the perfect crystal, and any on an element, but not those behind its hull of competing phases."]}}